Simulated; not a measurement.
{"formula": "Ba3Ho2P4S16", "space_group": "Pbcn", "property": "relaxed structure and ground state", "method": {"name": "BLYP", "program": "our DFT code", "in_general": "The crystal is relaxed with density functional theory in our DFT code, a plane-wave PAW code, using BLYP, a GGA functional, with spin. DFT starts from a learned potential's guess (PET-MAD or PET-OMat) where that lies near the starting structure, and from the starting structure too where the guess goes far. A few collinear magnetic orders are tried wherever a moment survives, and the relaxation keeps the starting symmetry unless such an order lowers it. All this is at 0 K, for perfectly ordered crystals, without zero-point energy, spin–orbit coupling, a Hubbard U or long-range dispersion forces.", "caveats": ["Holding 4f in the core can leave false steps in formation energy against La and Lu, which keep it in the valence. We haven't measured them in BLYP. A frozen 4f shell overstates the lanthanides' contraction. In our r²SCAN tests against measured cells, insulators' volumes were typically 2% too large with Pr or Nd and 1 to 2% too small with Dy to Tm, against 0.5% too large with Y, La or Lu.", "Our PAW files hold the 4f electrons of Ho in the core, as those of a trivalent ion, so its 4f moments and levels are left out unless a method treats that shell by name."]}, "notes": ["Ho is calculated as trivalent, with its 4f electrons held in the core, so their moment and levels are left out. Its PAW file is pslibrary's, regenerated by Quantum ESPRESSO 7.5's atomic code with an added f projector that was set by agreement with VASP.", "Holding 4f in the core can leave false steps in formation energy against La and Lu, which keep it in the valence. We haven't measured them in BLYP. A frozen 4f shell overstates the lanthanides' contraction. In our r²SCAN tests against measured cells, insulators' volumes were typically 2% too large with Pr or Nd and 1 to 2% too small with Dy to Tm, against 0.5% too large with Y, La or Lu."], "values": {"volume_Å3_per_atom": 27.81, "density_g_per_cm3": 3.29, "formation_energy_eV_per_atom": -1.192, "band_gap_eV": 2.37, "least_direct_gap_eV": 2.37, "magnetic_order_without_4f_moments": "none"}, "structure": {"cell": {"a": 19.974, "b": 10.665, "c": 13.053}, "sites": [["Ba", "4c", 0, 0.1126, 0.25], ["Ba", "8d", 0.2249, 0.2082, 0.5949], ["Ho", "8d", 0.073, 0.373, 0.8865], ["P", "8d", 0.1012, 0.4931, 0.1408], ["P", "8d", 0.131, 0.0681, 0.9475], ["S", "8d", 0.0179, 0.3869, 0.0973], ["S", "8d", 0.0337, 0.1238, 0.9128], ["S", "8d", 0.0673, 0.3256, 0.6703], ["S", "8d", 0.1488, 0.0712, 0.1057], ["S", "8d", 0.1488, 0.1064, 0.3881], ["S", "8d", 0.1485, 0.4346, 0.2698], ["S", "8d", 0.1646, 0.4981, 0.516], ["S", "8d", 0.1888, 0.2138, 0.8821]], "relaxed_in": "BLYP", "starting_structure": "a measured one from the Crystallography Open Database", "before_relaxation": {"space_group": "Pbcn", "cell": {"a": 19.088, "b": 10.248, "c": 12.565}, "sites": [["Ba", "4c", 0, 0.1194, 0.25], ["Ba", "8d", 0.2275, 0.2105, 0.6114], ["Ho", "8d", 0.0733, 0.372, 0.8869], ["P", "8d", 0.1023, 0.4949, 0.1396], ["P", "8d", 0.131, 0.0621, 0.9515], ["S", "8d", 0.0157, 0.3869, 0.0988], ["S", "8d", 0.0315, 0.1194, 0.9145], ["S", "8d", 0.0691, 0.3194, 0.6691], ["S", "8d", 0.1469, 0.0697, 0.113], ["S", "8d", 0.1502, 0.1173, 0.3942], ["S", "8d", 0.1522, 0.4328, 0.2698], ["S", "8d", 0.1677, 0.494, 0.5137], ["S", "8d", 0.1921, 0.2078, 0.8853]]}}, "measured": ["The calculation began from the structure of COD 4000673 (Klawitter et al., Chemistry of Materials, 2005, doi:10.1021/cm051860n)."], "notes_on_the_results": {"notes": ["Relaxed Ba₃Ho₂P₄S₁₆: space group Pbcn, 100 atoms in the primitive cell, 27.81 Å³ per atom, 3.29 g/cm³", "Neighbours: Ba1 has 8 S at 3.37 to 3.56 Å [distorted BaS₈ cube]. Ba2 has 9 S at 3.28 to 3.82 Å. Ho has 8 S at 2.79 to 3.15 Å. P1 and P2 have 4 S at 2.03 to 2.12 Å. S1 and S3 have 1 P at 2.08 to 2.09 Å, 2 Ho at 2.87 to 3.15 Å and 1 Ba at 3.53 to 3.56 Å. S2 and S6 have 1 P at 2.03 to 2.08 Å, 1 Ho at 2.79 to 2.97 Å and 1 Ba at 3.37 to 3.73 Å. S4 has 1 P at 2.10 Å and 3 Ba (1 at 3.35, 1 at 3.45 and 1 at 3.55 Å). S5 has 1 P at 2.05 Å and 2 Ba at 3.28 and 3.48 Å. S7 has 1 P at 2.07 Å, 1 Ho at 2.85 Å and 2 Ba at 3.31 and 3.47 Å. S8 has 1 P at 2.12 Å, 1 Ho at 2.87 Å and 2 Ba at 3.37 and 3.82 Å. The shortest Ba–P distance is 3.99 Å.", "Formation energy: −1.192 eV per atom, from bcc Ba (space group Im-3m), hcp Ho (space group P6_3/mmc), black P (space group Cmce; measured enthalpies usually start from red P or else from white P, which lies higher) and orthorhombic S₈ (space group Fddd).", "Magnetism: no moments survive from a start with parallel spins. Ho's 4f moment is left out, since its 4f electrons are held in the core.", "Band gap (BLYP): 2.37 eV, direct, at a point near k = (0, 0, 0.11). Here k is in the reciprocal axes of the conventional cell."]}, "run_times": {"this_calculation": ["The learned potential PET-OMat, first guess at the structure, which DFT may not use (100 atoms): 23 s on 4 vCPUs (AMD EPYC).", "Our DFT code, BLYP single point, 2 runs (100 atoms): 62 s (18 k-points) and 2.0 min (4 k-points, spin-polarised) on 16 vCPUs (AMD EPYC).", "Our DFT code, BLYP relaxation (100 atoms, 4 k-points, 10 steps): 11 min on 16 vCPUs (Intel Xeon).", "Our DFT code, BLYP single point with band energies, 3 runs (100 atoms, 4 k-points): from 57 s (bands at 5 k-points) to 3.1 min (bands at 19 k-points) on 16 vCPUs (AMD EPYC), summing to 5.7 min.", "Together these used 5.2 vCPU-hours."]}}